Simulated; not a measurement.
{"formula": "AgNb3O8", "space_group": "Ibam", "property": "Seebeck coefficient against doping and temperature", "of": {"carriers": "electrons"}, "method": {"name": "Boltzmann equation at a constant relaxation time, on r²SCAN's bands with spin–orbit coupling", "program": "The DFT code and BoltzTraP2 26.3.1", "known_error": "In our only tests with gaps over 1 eV in r²SCAN, on three oxides and TiCoSb, whose gaps reach 2.2 eV, it fell short of all 14 measured coefficients, typically by a third."}, "notes": ["BoltzTraP2 interpolated the bands from 113 k-points that symmetry leaves distinct, and misses further points near the edges by about 1 meV.", "Each mass is that of one parabolic band with as many electrons and the same conductivity or Seebeck coefficient.", "The values without an axis are for grains of all orientations side by side.", "While one sign of carrier conducts, the coefficient depends on how the relaxation time changes with energy, and not on its length. The second set of values has scattering in proportion to the density of states, which in doped crystals missed measurements by more, nearly always falling short, and sometimes had the wrong sign.", "The highest power factor is sought among the dopings of 10¹⁷ to 10²¹ per cm³ that give the coefficient the carriers' own sign, and leave the Fermi level within 0.5 eV of the gap.", "Doping only moves the Fermi level in the static crystal's bands, which is crude at 10²¹ per cm³. Phonon drag and polarons are left out, and whether the crystal can be so doped or so heated isn't calculated.", "The remaining notes are on the crystal's structure and ground state.", "The measured crystal that matches it was made under high pressure, and may be only metastable at normal pressure.", "A real form can lie above another if it is made at high pressure or temperature. DFT can also misrank two forms, as r²SCAN puts rutile above anatase, and hcp Co above bcc.", "r²SCAN puts Cu's and Ag's filled d levels too high, so such a compound's gap is typically 0.8 to 1.5 eV too narrow, and can close."], "caution": "Some of these results are doubtful; see the notes after them.", "structure": {"cell": {"a": 7.396, "b": 10.359, "c": 7.048}, "sites": [["Ag", "4a", 0, 0, 0.25], ["Nb", "4b", 0.5, 0, 0.25], ["Nb", "8j", 0.2453, 0.2338, 0], ["O", "8j", 0.0124, 0.1684, 0], ["O", "8j", 0.1097, 0.5744, 0], ["O", "16k", 0.1924, 0.3581, 0.1994]], "relaxed_in": "r²SCAN", "starting_structure": "a measured one from the Crystallography Open Database"}, "values": {"net_doping_per_cm3": [1e+18, 1e+19, 1e+20, 1e+21], "seebeck_coefficient_microvolt_per_K": {"300 K": [-615, -417, -221, -62], "600 K": [-687, -489, -292, -109], "900 K": [-727, -529, -331, -140]}, "seebeck_coefficient_with_scattering_by_density_of_states_microvolt_per_K": {"300 K": [-588, -390, -196, -37], "600 K": [-654, -456, -258, -74], "900 K": [-691, -492, -294, -102]}, "seebeck_coefficient_by_axis_microvolt_per_K": {"a": {"300 K": [-608, -410, -214, -51], "600 K": [-674, -476, -278, -92], "900 K": [-710, -511, -313, -119]}, "b": {"300 K": [-620, -422, -226, -71], "600 K": [-697, -499, -302, -122], "900 K": [-740, -542, -344, -152]}, "c": {"300 K": [-640, -442, -246, -83], "600 K": [-721, -523, -325, -140], "900 K": [-762, -564, -365, -170]}}, "conductivity_over_relaxation_time_1e18_per_ohm_m_s": {"300 K": [0.016, 0.16, 1.6, 14], "600 K": [0.015, 0.15, 1.5, 13], "900 K": [0.013, 0.13, 1.3, 12]}, "conductivity_over_relaxation_time_by_axis_1e18_per_ohm_m_s": {"a": {"300 K": [0.03, 0.3, 3.0, 24], "600 K": [0.026, 0.26, 2.5, 21], "900 K": [0.021, 0.21, 2.1, 17]}, "b": {"300 K": [0.012, 0.12, 1.2, 11], "600 K": [0.011, 0.11, 1.1, 11], "900 K": [0.011, 0.11, 1.1, 10]}, "c": {"300 K": [0.0058, 0.059, 0.61, 7.4], "600 K": [0.0068, 0.068, 0.69, 7.7], "900 K": [0.0071, 0.071, 0.72, 7.4]}}, "undoped_seebeck_coefficient_microvolt_per_K": {"900 K": -541}, "undoped_seebeck_coefficient_with_scattering_by_density_of_states_microvolt_per_K": {"900 K": -915}, "undoped_seebeck_coefficient_by_axis_microvolt_per_K": {"a": {"900 K": -908}, "b": {"900 K": -166}, "c": {"900 K": -366}}, "undoped_conductivity_over_relaxation_time_1e18_per_ohm_m_s": {"900 K": 0.00012}, "undoped_conductivity_over_relaxation_time_by_axis_1e18_per_ohm_m_s": {"a": {"900 K": 0.00016}, "b": {"900 K": 0.00012}, "c": {"900 K": 7.3e-05}}, "undoped_carriers_of_each_sign_per_cm3": {"900 K": 6800000000000000.0}, "fermi_level_above_the_conduction_band_bottom_eV": {"300 K": [-0.13, -0.07, 0.0, 0.13], "600 K": [-0.3, -0.18, -0.06, 0.12], "900 K": [-0.5, -0.32, -0.13, 0.09]}, "conductivity_mass_in_electron_masses": {"300 K": [1.8, 1.8, 1.8, 2.0], "600 K": [1.9, 1.9, 1.9, 2.1], "900 K": [2.1, 2.1, 2.2, 2.4]}, "seebeck_mass_in_electron_masses": {"300 K": [2.6, 2.6, 2.5, 2.1], "600 K": [2.2, 2.2, 2.2, 2.0], "900 K": [2.0, 2.0, 2.0, 1.8]}, "highest_power_factor_over_relaxation_time_1e10_W_per_m_K2_s": {"300 K": 8.5, "600 K": 18, "900 K": 24}, "doping_at_that_power_factor_per_cm3": {"300 K": 2e+20, "600 K": 5e+20, "900 K": 6e+20}, "seebeck_coefficient_at_that_power_factor_microvolt_per_K": {"300 K": -162, "600 K": -166, "900 K": -176}, "gap_of_these_bands_eV": 1.86}, "ground_state": {"method": "r²SCAN", "program": "dft", "energy_above_hull_meV_per_atom": 9, "magnetic_order": "none"}, "notes_on_the_results": {"notes": ["The bands have a gap of 1.86 eV, against a gap of 1.90 eV without spin–orbit coupling.", "Within 0.3 eV of their bottom, the conduction bands have minima at the zone-boundary point k = (0, 1, 0) (one valley). Here k is in the reciprocal axes of the conventional cell. Valleys with a barrier of under 15 meV between them count as one.", "The undoped values hang on the gap, and the coefficient above all on the assumption that electrons and holes have the same relaxation time. At 900 K they hold only for a perfect crystal, since a real one's defects can outnumber so few carriers. At 900 K the coefficient can be tens of μV/K off, since the sums count no state over 18 kT from the Fermi level. At 300 and 600 K the gap is too wide for the sums to give them.", "The remaining notes are on the crystal's structure and ground state.", "The crystal lies 9 meV per atom above another structure of this formula, one built by analogy with a form of AgTa₃O₈, in space group P2_1/c."]}, "run_times": {"this_property": ["r²SCAN+SOC single point with band energies, 2 runs (24 atoms, 45 k-points): 26 s (bands at 30 k-points) and 60 s (bands at 107 k-points) on 16 vCPUs (AMD EPYC).", "BoltzTraP2, band interpolation and Boltzmann transport (24 atoms, 15 bands, 113 irreducible k-points): 6 s on 4 vCPUs (Intel Xeon).", "BoltzTraP2, band interpolation and search for valleys (24 atoms, 15 bands, 113 irreducible k-points): 2 s on 4 vCPUs (Intel Xeon).", "Together these used 23 vCPU-minutes."]}}